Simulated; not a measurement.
{"formula": "Y2RuF2", "space_group": "I4/mmm", "property": "band gap", "method": {"name": "HSE06, without phonons or spin–orbit coupling", "program": "dft", "known_error": "In our tests HSE06 closed several narrow gaps, of up to 0.3 eV, and an optical one of 0.75 eV. A zero can also be false where the real crystal has a lower symmetry."}, "notes": ["The calculation keeps the crystal's symmetry, so it could miss a gap that needs orbitals or charges to order, or atoms to pair."], "structure": {"cell": {"a": 3.528, "c": 13.054}, "sites": [["Y", "4e", 0, 0, 0.3726], ["Ru", "2a", 0, 0, 0], ["F", "4d", 0, 0.5, 0.25]], "relaxed_in": "r²SCAN", "starting_structure": "a calculated one from the Alexandria database"}, "values": {"band_gap_eV": 0.0}, "ground_state": {"method": "r²SCAN", "program": "dft", "energy_above_hull_meV_per_atom": 70, "band_gap_eV": 0.0, "magnetic_order": "none"}, "run_times": {"this_property": ["HSE06 single point with band energies (5 atoms, 243 k-points, bands at 7 k-points): 10 s on 16 vCPUs (AMD EPYC).", "HSE06 single point (5 atoms, 243 k-points): 10 s on 16 vCPUs (AMD EPYC).", "Together these used 5.3 vCPU-minutes."]}}